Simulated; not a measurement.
{"formula": "K2VO(P2O7)", "space_group": "P4bm", "property": "magnetic ordering temperature, exchange couplings and magnons", "method": {"name": "r²SCAN+U (U = 1 eV on V) fit to collinear orders' energies, with a classical Monte Carlo", "program": "The DFT code and UppASD 6.0.2", "known_error": "On oxides and fluorides with a U it was mostly too low, and came within a quarter of the measured ordering temperature for 7 of 9 in our first test but only 1 of 11 in a second, where it gave 0.1 to 2 times the measured one, and it was far too high for a ferromagnetic iodide."}, "notes": ["These values belong to the calculated collinear order, which may well not be the real one, and another order would have others.", "The couplings are from the energies of collinear orders, with the relaxed crystal held. 13 runs were made, in cells of up to 52 atoms. The k-meshes have 12 to 27 points.", "The Curie–Weiss temperature is much rougher than an ordering temperature, and can have the wrong sign where couplings compete.", "A coupling's neighbours are the number of such pairs that an atom of its first site has, on average.", "With the same couplings, quantum spins S would have mean-field and Curie–Weiss temperatures (S + 1)/S times as large as these classical ones.", "With a U the couplings and magnons may still be too strong. Classical spins order too low, which can hide that in the temperature.", "The remaining notes are on the crystal's structure and ground state.", "r²SCAN+U can choose the wrong magnetic order, or give one to a crystal that really has none.", "A U can give moments to a compound with one d electron that really has none, as it does the metal SrVO₃, and VO₂, whose ions really pair."], "caution": "Some of these results are doubtful; see the notes after them.", "structure": {"cell": {"a": 8.323, "c": 5.365}, "sites": [["K", "4c", 0.1716, 0.6716, 0], ["V", "2a", 0, 0, 0.473], ["P", "4c", 0.3717, 0.8717, 0.4839], ["O", "2a", 0, 0, 0.7693], ["O", "2b", 0.5, 0, 0.3721], ["O", "4c", 0.3738, 0.8738, 0.7611], ["O", "8d", 0.0757, 0.2138, 0.3619]], "relaxed_in": "r²SCAN+U (U = 1 eV on V)", "starting_structure": "a measured one from the Crystallography Open Database"}, "values": {"neel_temperature_K": 0.83, "mean_field_temperature_K": 2.2, "curie_weiss_temperature_K": -2.8, "model_keeps_the_order": true, "magnon_bandwidth_meV": 1.2, "fastest_magnon_speed_km_per_s": 0.72, "mean_spins_with_what_they_induce_μB": {"V": 1.0}, "chief_couplings": [{"pair": "V–V", "distance_Å": 5.89, "neighbours": 4, "spins": "opposed", "J_meV": -0.16}, {"pair": "V–V", "distance_Å": 8.32, "neighbours": 4, "spins": "parallel", "J_meV": -0.02}]}, "ground_state": {"method": "r²SCAN+U", "program": "dft", "energy_above_hull_meV_per_atom": 2, "magnetic_order": "antiferromagnetic"}, "notes_on_the_results": {"notes": ["They are fitted to E = −Σ J e·e over pairs of unit vectors, so a positive J favours parallel spins. There are 4 couplings, out to 8.3 Å, which take in those of longer bonds. Of the couplings, 2 are too small to tell from none, and taken as none. The fit misses the energies by 0.00 meV per spin, where those energies span 0.65 meV per spin.", "All of one atom's couplings add up to: V +0.58 meV. In such a sum each counts as positive where it favours this order. In the model, parallel spins lie 0.65 meV per spin above this order, with the structure held.", "In the model this order is stable against every small turn, so no spiral, canting or other order lies lower.", "In one direction its order has next to no stiffness, since its layers or chains are hardly coupled or since couplings cancel, and a lone layer or chain of such spins never quite orders. So the Monte Carlo's figure is only an estimate: the temperature at which the order spreads across the finite sample that was simulated, or across one of its layers. Whether and where the real crystal orders would depend on its anisotropy and on quantum fluctuations, which are left out.", "The magnons are from linear spin-wave theory without anisotropy. The long waves' speed in the slowest direction couldn't be settled."]}, "run_times": {"this_property": ["r²SCAN+U single point, 2 runs (26 atoms, 24 k-points, spin-polarised): 28 s each on 4 vCPUs (AMD EPYC).", "r²SCAN+U single point, 11 runs (52 atoms, spin-polarised): from 18 s (12 k-points) to 28 s (16 k-points) on 16 vCPUs (AMD EPYC), summing to 4.2 min.", "UppASD, classical Heisenberg Monte Carlo temperature scan with the model's ground state and spin waves (2 spins and 8 couplings per cell, supercells of some thousands of spins): 43 s on 16 vCPUs (AMD EPYC).", "Together these used 83 vCPU-minutes."]}}